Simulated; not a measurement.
{"formula": "Y3CuTe2", "space_group": "C2/m", "property": "orbital make-up of the electronic states", "method": {"name": "r²SCAN+rVV10, with Löwdin's projections of the states", "program": "our DFT code", "known_error": "In our tests on 61 crystals, our DFT code and VASP agreed within 0.05 eV on a centre and 1 point on a share nine times in ten, but another choice of orbitals often changes a share by 10 to 60% of itself, and typically moves a centre by 0.1 eV, or by 0.3 for an early metal's d and 0.7 for a metal's p."}, "notes": ["Our DFT code projects the states on free atoms' orbitals, made orthogonal by Löwdin's method, and our own script averages over energy, so counts and shares are approximate.", "A shell's centre is the mean energy of the middle 80% of its filled states, over all its element's atoms, and its marks are the means around their 10% and 90% points. Its count includes its share of the bonds, so a formally empty shell has one too.", "Energies are from the Fermi level, and states are counted down to −12 eV, or −17 for Y 4d, Te 5s and Te 5p. A shell may have gaps between its marks, so its centre is a mean and needn't be a level. Weight in a distant band can pull a mark far out, and the centre too.", "Densities of states are of both spins, and are converged to about 5%, except beside narrow peaks and in dips. Those at the Fermi level are averaged over about 0.1 eV, so beside a steep edge they take in its tail.", "The rest of the states lies in shells that aren't named, such as most elements' outer s, or in no orbital, as between the atoms. Most metals' empty p shells aren't projected on, so their neighbours' counts and shares take in part of that weight.", "The d shell of Y is wide enough to take in part of the neighbours' states, so its weight in the filled states and at the Fermi level can be too high.", "These states are calculated without spin–orbit coupling, which would split Te 5p."], "values": {"filled_shells": {"Y 4d": {"electrons_per_atom": 2.2, "centre_eV": -2.39, "lower_mark_eV": null, "upper_mark_eV": -0.2}, "Cu 3d": {"electrons_per_atom": 9.7, "centre_eV": -3.27, "lower_mark_eV": -3.5, "upper_mark_eV": -3.0}, "Te 5s": {"electrons_per_atom": 1.6, "centre_eV": -12.29, "lower_mark_eV": -12.7, "upper_mark_eV": -11.6}, "Te 5p": {"electrons_per_atom": 4.5, "centre_eV": -3.93, "lower_mark_eV": -5.3, "upper_mark_eV": -2.7}}, "states_at_the_fermi_level_per_eV_per_atom": 0.78, "mean_states_per_eV_per_atom_in_ranges_from_the_fermi_level": {"−1.5 to 0 eV": 0.45, "−0.3 to 0 eV": 0.64, "0 to 0.3 eV": 0.81, "0 to 1.5 eV": 0.54}, "shares_at_the_fermi_level_percent": {"Y 4d": 75, "Te 5p": 5, "Cu 3d": 2, "the rest": 18}, "states_at_the_fermi_level_per_eV_per_atom_of_its_element": {"Y 4d": 1.18, "Cu 3d": 0.073, "Te 5s": 0.009, "Te 5p": 0.12}}, "structure": {"cell": {"a": 7.252, "b": 12.576, "c": 7.568, "beta": 108.85}, "sites": [["Y", "4i", 0.2806, 0, 0.7779], ["Y", "8j", 0.2461, 0.3231, 0.7719], ["Cu", "4g", 0, 0.3311, 0], ["Te", "2a", 0, 0, 0], ["Te", "2d", 0, 0.5, 0.5], ["Te", "4h", 0, 0.1574, 0.5]], "relaxed_in": "r²SCAN+rVV10", "starting_structure": "a calculated one from the Alexandria database"}, "ground_state": {"method": "r²SCAN+rVV10", "program": "our DFT code", "energy_above_hull_meV_per_atom": 71, "magnetic_order": "none"}, "notes_on_the_results": {"notes": ["Part of Y 4d lies far down, among the s bands, which pull its lower mark down to −6.8 eV, so that isn't given as a value.", "Within 1.5 eV of the Fermi level the density of states, per eV and atom and averaged over about 0.1 eV, is highest (0.83) at +0.05 eV. It stays above half of that from −1.03 to +0.42 eV. Unaveraged, it is under 0.002, as in a gap or a very light band, from about −2.38 to −1.18 eV."]}, "run_times": {"this_property": ["Our DFT code, r²SCAN+rVV10 single point with density of states (12 atoms, 180 k-points, 1,089-point k-mesh for the density of states): 51 s on 16 vCPUs (AMD EPYC)."]}}